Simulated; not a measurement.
{"formula": "MgPdAu4", "space_group": "C2/m", "property": "Mössbauer parameters", "of": {"nucleus": "197Au"}, "method": {"name": "r²SCAN", "program": "dft", "known_error": "Those of linear gold(I) were 11 to 38% too small, and those of square-planar gold(III) up to 1.9 mm/s off, most of all where the measured one is near zero."}, "notes": ["Spin–orbit coupling is left out, which can move the gradients at and beside Au. In our tests it moved some heavy elements' by next to nothing, and Bi's in Bi₂Se₃ by over half."], "structure": {"cell": {"a": 4.982, "b": 8.723, "c": 4.95, "beta": 109.61}, "sites": [["Mg", "2a", 0, 0, 0], ["Pd", "2d", 0, 0.5, 0.5], ["Au", "4g", 0, 0.3359, 0], ["Au", "4h", 0, 0.1641, 0.5]], "relaxed_in": "r²SCAN", "starting_structure": "a calculated one from the Alexandria database"}, "values": {"sites": {"Au1": {"isomer_shift_mm_per_s": null, "quadrupole_splitting_mm_per_s": -0.97, "Vzz_1e21_V_per_m2": -9.07, "asymmetry": 0.26, "Vzz_axis": "at 33° to its shortest bond (to Au)"}, "Au2": {"isomer_shift_mm_per_s": null, "quadrupole_splitting_mm_per_s": 0.97, "Vzz_1e21_V_per_m2": 9.13, "asymmetry": 0.05, "Vzz_axis": "along c"}}}, "ground_state": {"method": "r²SCAN", "program": "dft", "energy_above_hull_meV_per_atom": 28, "magnetic_order": "none"}, "notes_on_the_results": {"notes": ["The parameters are for atoms at rest. Velocities are for the γ ray of 77.3 keV. The splitting has the sign of eQVzz, for the ground level's tabulated quadrupole moment Q of +547 mb (Stone, IAEA, INDC(NDS)-0833, 2021). A site's number counts its element's sites in the structure's order.", "At Au1 the isomer shift comes out as +1.35 mm/s.", "At Au2 the isomer shift comes out as +0.40 mm/s.", "By Löwdin's projections in the DFT code, Au1's d orbitals hold 9.79 electrons, and dxy + dx²−y² − (dxz + dyz)/2 − dz² is +0.01, with z along the axis of Vzz; Au2's d orbitals hold 9.77 electrons, and dxy + dx²−y² − (dxz + dyz)/2 − dz² is 0.00, with z along the axis of Vzz. These counts move charge from anions to cations, so they compare only between sites with like neighbours, and to about 0.03 electron. A positive imbalance makes Vzz more positive, but uneven p orbitals, which aren't counted, often outweigh it.", "The isomer shift is against a source in Pt, from the density at the nucleus by a straight line that is fitted to the measured shifts of 12 sites. It misses those by nearly a fifth of their range, so the shift isn't given as a value."]}, "run_times": {"this_property": ["r²SCAN single point with electric field gradients (6 atoms, 4,624 k-points): 37 s on 16 vCPUs (Intel Xeon).", "r²SCAN single point with electric field gradients on a coarser k-mesh as a check (6 atoms, 13×13×13 k-mesh): 2.2 min on 4 vCPUs (Intel Xeon).", "r²SCAN single point (6 atoms, 10×10×10 k-mesh): 46 s on 4 vCPUs (AMD EPYC).", "Together these used 22 vCPU-minutes."]}}